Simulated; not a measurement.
{"formula": "Sr3Pt3Al", "space_group": "Cmcm", "property": "electric field gradients and quadrupole couplings", "method": {"name": "r²SCAN", "program": "dft", "known_error": "These runs use's own PAW data, which differ from the ground state's."}, "notes": ["The gradients are for atoms at rest. Vzz is the tensor's principal value of largest size. A coupling is the size of eQVzz/h, for the isotope's tabulated quadrupole moment Q (Stone, IAEA, INDC(NDS)-0833, 2021). A site's number counts its element's sites in the structure's order.", "Spin–orbit coupling is left out, which can move the gradients at and beside Pt. In our tests it moved some heavy elements' by next to nothing, and Bi's in Bi₂Se₃ by over half."], "caution": "Some of these results are doubtful; see the notes after them.", "structure": {"cell": {"a": 4.238, "b": 11.303, "c": 14.492}, "sites": [["Sr", "4c", 0, 0.0028, 0.25], ["Sr", "8f", 0, 0.2791, 0.607], ["Pt", "4c", 0, 0.3125, 0.25], ["Pt", "8f", 0, 0.4313, 0.0823], ["Al", "4a", 0, 0, 0]], "relaxed_in": "r²SCAN", "starting_structure": "a calculated one from the Alexandria database"}, "values": {"sites": {"Sr1": {"Vzz_1e21_V_per_m2": 2.42, "asymmetry": 0.08, "isotope": "87Sr", "quadrupole_coupling_size_MHz": 17.8, "highest_NQR_line_MHz": 2.97}, "Sr2": {"Vzz_1e21_V_per_m2": 7.54, "asymmetry": 0.71, "isotope": "87Sr", "quadrupole_coupling_size_MHz": 55.6, "highest_NQR_line_MHz": 8.87}, "Pt1": {"Vzz_1e21_V_per_m2": -34.6, "asymmetry": 0.74, "Vzz_axis": "along c"}, "Pt2": {"Vzz_1e21_V_per_m2": -24.7, "asymmetry": 0.76, "Vzz_axis": "towards a neighbouring Pt"}, "Al": {"Vzz_1e21_V_per_m2": 4.13, "asymmetry": 0.36, "isotope": "27Al", "quadrupole_coupling_size_MHz": 14.6, "highest_NQR_line_MHz": 4.28}}}, "ground_state": {"method": "r²SCAN", "program": "dft", "energy_above_hull_meV_per_atom": 29, "magnetic_order": "none"}, "notes_on_the_results": {"notes": ["By Löwdin's projections in the DFT code, Pt1's d orbitals hold 9.13 electrons, and dxy + dx²−y² − (dxz + dyz)/2 − dz² is +0.10, with z along the axis of Vzz; Pt2's d orbitals hold 9.11 electrons, and dxy + dx²−y² − (dxz + dyz)/2 − dz² is +0.07, with z along the axis of Vzz. These counts move charge from anions to cations, so they compare only between sites with like neighbours, and to about 0.03 electron. A positive imbalance makes Vzz more positive, but uneven p orbitals, which aren't counted, often outweigh it.", "The gradient at Pt1 and Pt2 is what is left of large parts that cancel.", "At Sr1, Sr2 and Al, a coarser mesh of k-points may change the gradient by up to a quarter, or by 0.04 × 10²¹ V/m² where it is small.", "We haven't compared a gradient at Pt1 and Pt2 with measurement, so the known error doesn't cover it."]}, "run_times": {"this_property": ["r²SCAN single point with electric field gradients (14 atoms, 576 k-points): 2.1 min on 4 vCPUs (Intel Xeon).", "r²SCAN single point with electric field gradients on a coarser k-mesh as a check (14 atoms, 288 k-points): 2.0 min on 4 vCPUs (Intel Xeon).", "r²SCAN single point (14 atoms, 288 k-points): 17 s on 16 vCPUs (AMD EPYC).", "Together these used 21 vCPU-minutes."]}}